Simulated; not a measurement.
{"formula": "MgRhAu2", "space_group": "I4/mmm", "property": "electric field gradients and quadrupole couplings", "method": {"name": "r²SCAN", "program": "dft", "known_error": "These runs use's own PAW data, which differ from the ground state's."}, "notes": ["The gradients are for atoms at rest. Vzz is the tensor's principal value of largest size. A coupling is the size of eQVzz/h, for the isotope's tabulated quadrupole moment Q (Stone, IAEA, INDC(NDS)-0833, 2021).", "Spin–orbit coupling is left out, which can move the gradients at and beside Au. In our tests it moved some heavy elements' by next to nothing, and Bi's in Bi₂Se₃ by over half."], "caution": "Some of these results are doubtful; see the notes after them.", "values": {"sites": {"Mg": {"Vzz_1e21_V_per_m2": 0.56, "asymmetry": 0.0, "isotope": "25Mg", "quadrupole_coupling_size_MHz": 2.69, "highest_NQR_line_MHz": 0.808}, "Rh": {"Vzz_1e21_V_per_m2": -3.58, "asymmetry": 0.0}, "Au": {"Vzz_1e21_V_per_m2": 2.01, "asymmetry": 0.0, "Vzz_axis": "along c", "isotope": "197Au", "quadrupole_coupling_size_MHz": 26.6, "highest_NQR_line_MHz": 13.3}}}, "structure": {"cell": {"a": 4.101, "c": 7.75}, "sites": [["Mg", "2a", 0, 0, 0], ["Rh", "2b", 0, 0, 0.5], ["Au", "4d", 0, 0.5, 0.25]], "relaxed_in": "r²SCAN", "starting_structure": "a calculated one from the Alexandria database"}, "ground_state": {"method": "r²SCAN", "program": "dft", "energy_above_hull_meV_per_atom": 101, "magnetic_order": "none"}, "notes_on_the_results": {"notes": ["By Löwdin's projections in the DFT code, Au's d orbitals hold 9.76 electrons, and dxy + dx²−y² − (dxz + dyz)/2 − dz² is 0.00, with z along the axis of Vzz. These counts move charge from anions to cations, so they compare only between sites with like neighbours, and to about 0.03 electron. A positive imbalance makes Vzz more positive, but uneven p orbitals, which aren't counted, often outweigh it.", "The gradient at Au is less sure than the known error says. Those of linear gold(I) were 11 to 38% too small, and those of square-planar gold(III) up to 1.9 mm/s off, most of all where the measured one is near zero.", "At Mg and Rh, a coarser mesh of k-points may change the gradient by up to a quarter, or by 0.04 × 10²¹ V/m² where it is small."]}, "run_times": {"this_property": ["r²SCAN single point with electric field gradients (4 atoms, 16,000 k-points): 5.2 min on 4 vCPUs (Intel Xeon).", "r²SCAN single point with electric field gradients on a coarser k-mesh as a check (4 atoms, 6,400 k-points): 33 s on 4 vCPUs (Intel Xeon).", "r²SCAN single point (4 atoms, 3,456 k-points): 35 s on 4 vCPUs (Intel Xeon).", "Together these used 25 vCPU-minutes."]}}